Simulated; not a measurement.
{"formula": "BaSi7P10", "space_group": "P1", "property": "point defect", "of": {"defect": "S on P's site", "site": ["P", "1a", 0.5436, 0.1678, 0.9136]}, "method": {"name": "HSE06 supercell at one k-point, with the atoms held where r²SCAN left them after a search in PBEsol, and corrected for its size", "program": "VASP 6.6.1, with our DFT code for the band gap and the permittivities, and pydefect 0.10.1 for the correction", "known_error": "Twenty donors' levels were 0.13 eV from measured ones on average, but the eight deeper than 0.1 eV were 0.3 off and the worst 1.2."}, "notes": ["Only the nearest neighbours are listed, so longer bonds may be left out.", "A shallow level's depth isn't the hybrid's own, since the model takes its mass and permittivity from the study in r²SCAN."], "caution": "Some of these results are doubtful; see the notes after them.", "structure": {"cell": {"a": 6.218, "b": 8.157, "c": 8.203, "alpha": 106.8, "beta": 98.75, "gamma": 105.32}, "sites": [["Ba", "1a", -0.002, 0.0011, 0.0004], ["Si", "1a", 0.0407, 0.825, 0.4482], ["Si", "1a", 0.2354, 0.586, 0.0878], ["Si", "1a", 0.4145, 0.2986, 0.7394], ["Si", "1a", 0.4861, 0.6427, 0.5236], ["Si", "1a", 0.5692, 0.0114, 0.3634], ["Si", "1a", 0.6651, 0.3833, 0.1722], ["Si", "1a", 0.9463, 0.4645, 0.6196], ["P", "1a", 0.1008, 0.3566, 0.8182], ["P", "1a", 0.2087, 0.7265, 0.6459], ["P", "1a", 0.2784, 0.092, 0.4575], ["P", "1a", 0.3527, 0.4327, 0.2535], ["P", "1a", 0.4493, 0.8453, 0.0837], ["P", "1a", 0.5436, 0.1678, 0.9136], ["P", "1a", 0.6659, 0.554, 0.7262], ["P", "1a", 0.7554, 0.9069, 0.5576], ["P", "1a", 0.8352, 0.255, 0.3486], ["P", "1a", 0.9178, 0.6393, 0.1659]], "relaxed_in": "r²SCAN", "starting_structure": "a calculated one from the Open Quantum Materials Database"}, "values": {"host_band_gap_eV": 1.38, "stable_charges": [1, 0], "transition_levels": [{"charges": "+1/0", "above_valence_band_eV": 1.35, "below_conduction_band_eV": 0.03, "kind": "shallow donor"}]}, "ground_state": {"method": "r²SCAN", "program": "our DFT code", "energy_above_hull_meV_per_atom": 0, "magnetic_order": "none"}, "notes_on_the_results": {"notes": ["Charges from +1 to −1 were calculated, in a supercell of 54 atoms whose images lie 9.6 Å apart. There, at one mean-value k-point, away from Γ, VASP relaxed twelve defect structures with PBEsol, and then, with r²SCAN, the best at each charge that the defect held. A relaxation stops, often at its first step in the second functional, once it is predicted to gain under 4 meV more in the first or 8 meV in the second, and that gain is counted. One that runs out of steps may have up to 50 meV left. The size correction (after Kumagai and Oba) uses a static permittivity of 13.2 to 14.4 by axis. Of three sites it is on the one that is lowest at a charge of +1, by 0.79 and 0.81 eV in PBEsol. Its other charges were started only there, and on another site its levels may differ. Of the ten sites that P has, only three were calculated.", "VASP then ran HSE06 on two of the defect's structures and on the perfect cell, with the atoms held. Those are the states that were stable in r²SCAN or might become so, and the hybrid hasn't tested any other charge. The valence-band top is the perfect cell's highest level, moved by r²SCAN's step from its k-point to the true top, and the gap of 1.4 eV is HSE06's by our DFT code.", "As the Fermi level rises through the gap, the defect's charge goes from +1 to 0. (+1/0) is shallow: no deeper state of its electron was found, and a hydrogen-like model with a calculated band mass of 0.38 free-electron masses binds it by roughly 0.027 eV. No negative state was found to be stable in the gap.", "Counting from the valence-band top, the study from r²SCAN's energies, in the same gap, has (+1/0) shallow, about 0.027 eV from the conduction-band bottom by a hydrogen-like model.", "At a charge of +1, it has 2 Si at 2.18 Å, where P had 2 Si at 2.19 Å.", "In HSE06 some of the charge is in a band at a charge of 0, so that state is left out.", "At a charge of −1 the extra electrons spread widely from each of the search's usual starting structures that settled in PBEsol, whose conduction band lies too low. So four distorted starting structures were relaxed again at a k-point where that band lies 0.40 eV higher. None gave a settled structure with those electrons localised in the gap. A DX centre isn't ruled out.", "These further numbers aren't settled. A state at a charge of 0 isn't counted, since some of the charge is in a band. If it is counted, then by HSE06's own states, at +1 and 0, (+1/0) lies 0.02 eV inside the conduction band. The energy of so spread an electron depends on the cell. At its one k-point, the perfect crystal's lowest empty level lies 0.37 eV above the conduction-band bottom, and the electron gains up to 0.12 eV by exchange with itself.", "The remaining notes are on the crystal's structure and ground state.", "At its size, the gap in r²SCAN is typically 20 to 40% too narrow, by our tests, and can be under half the real one."]}, "run_times": {"this_property": ["Our DFT code, r²SCAN single point (18 atoms, 36 k-points): 16 s on 4 vCPUs (AMD EPYC).", "Our DFT code, HSE06 single point with band energies (18 atoms, 45 k-points, bands at 5 k-points): 11 min on 32 vCPUs (AMD EPYC).", "Our DFT code, r²SCAN single point with band energies (18 atoms, 60 k-points, bands at 4 k-points): 9 s on 16 vCPUs (AMD EPYC).", "Our DFT code, r²SCAN DFPT Γ-point phonons, permittivity and Born charges with their ground state (18 atoms, 80 k-points, further k-points of its own for the field's response): 3.5 min on 16 vCPUs (AMD EPYC).", "pydefect, finite-size charge corrections, 12 runs: 2 to 4 s each on 4 vCPUs, summing to 30 s.", "Its runs, timed or not, include those on the perfect crystal, and the semilocal search for the defect's structures."]}}